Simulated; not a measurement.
{"formula": "LaNi6Sn6", "space_group": "Immm", "property": "Mössbauer parameters", "of": {"nucleus": "119Sn"}, "method": {"name": "r²SCAN", "program": "dft", "known_error": "In our tests its isomer shifts missed 27 measured ones by 0.12 mm/s on average, and its splittings were typically a quarter off, and too large for tin(II)."}, "notes": ["The parameters are for atoms at rest. Velocities are for the γ ray of 23.87 keV. The splitting has the sign of eQVzz, for the excited level's tabulated quadrupole moment Q of −132 mb (Stone, IAEA, INDC(NDS)-0833, 2021). A site's number counts its element's sites in the structure's order.", "The isomer shift is against CaSnO₃ or SnO₂, from the density at the nucleus by a straight line that is fitted to the measured shifts of 27 sites. How well it ranks similar crystals hasn't been tested.", "Spin–orbit coupling is left out, which can move the gradients at and beside Sn. In our tests it moved some heavy elements' by next to nothing, and Bi's in Bi₂Se₃ by over half.", "Where the asymmetry is near 1, the signs and Vzz's axis say little."], "values": {"sites": {"Sn1": {"isomer_shift_mm_per_s": 1.96, "quadrupole_splitting_mm_per_s": 1.11, "Vzz_1e21_V_per_m2": -13.4, "asymmetry": 0.13, "Vzz_axis": "along b (along its bonds to La and Sn)"}, "Sn2": {"isomer_shift_mm_per_s": 1.74, "quadrupole_splitting_mm_per_s": 1.62, "Vzz_1e21_V_per_m2": -17.8, "asymmetry": 0.81, "Vzz_axis": "along b"}, "Sn3": {"isomer_shift_mm_per_s": 1.69, "quadrupole_splitting_mm_per_s": -1.41, "Vzz_1e21_V_per_m2": 15.5, "asymmetry": 0.78, "Vzz_axis": "along c"}}, "mean_isomer_shift_mm_per_s": 1.8}, "structure": {"cell": {"a": 5.465, "b": 8.673, "c": 9.385}, "sites": [["La", "2a", 0, 0, 0], ["Ni", "4h", 0, 0.2502, 0.5], ["Ni", "8k", 0.25, 0.25, 0.25], ["Sn", "4g", 0, 0.3401, 0], ["Sn", "4i", 0, 0, 0.339], ["Sn", "4j", 0.5, 0, 0.1734]], "relaxed_in": "r²SCAN", "starting_structure": "a calculated one from the Alexandria database"}, "ground_state": {"method": "r²SCAN", "program": "dft", "energy_above_hull_meV_per_atom": 137, "magnetic_order": "none"}, "notes_on_the_results": {"notes": ["By Löwdin's projections, Sn1's valence shell holds 1.44 s and 2.84 p electrons, of which the p orbital along the axis of Vzz holds 0.95 electrons, and the two across it 0.94 each on average; Sn2's valence shell holds 1.42 s and 2.83 p electrons, of which the p orbital along the axis of Vzz holds 1.13 electrons, and the two across it 0.85 each on average; Sn3's valence shell holds 1.39 s and 2.91 p electrons, of which the p orbital along the axis of Vzz holds 0.84 electrons, and the two across it 1.04 each on average. These counts move charge from anions to cations, so they compare only between sites with like neighbours, and to about 0.03 electron. In our tests such counts followed large changes of a gradient, but not always those of about 10%. In a few test crystals an s electron was worth about +3.6 mm/s of shift, and a p electron −0.4."]}, "run_times": {"this_property": ["r²SCAN single point with electric field gradients, 2 runs (13 atoms): 26 s (500 k-points) and 27 s (1,008 k-points) on 16 vCPUs (Intel Xeon).", "r²SCAN single point (13 atoms, 500 k-points): 39 s on 16 vCPUs (Intel Xeon).", "Together these used 25 vCPU-minutes."]}}